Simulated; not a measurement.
{"formula": "BaHf(PO4)2", "space_group": "P-3", "property": "phonon spectrum", "method": {"name": "harmonic phonons by finite displacements in r²SCAN", "program": "The DFT code for the forces and phonopy 4.13 for the interpolation, with our own scripts for the force constants and sums", "known_error": "In our tests of r²SCAN on insulators without moments, the highest optical frequency at Γ, without any longitudinal shift, was typically 1.3% from the measured one (91 crystals) and the entropy at 298 K 1.2% (62), with nine in ten within about 6 and 4%, but one soft polar mode was 30% too low."}, "notes": ["The force constants are from frozen waves at 4 distinct wavevectors, on a superlattice that is at least 10 Å across.", "The LO–TO splitting is from Born charges and ε∞ found by perturbation theory with r²SCAN.", "The optical frequencies at Γ are without the shift of the longitudinal modes.", "The sums over the modes are given whether or not the crystal survives to each temperature, and leave out anharmonicity and thermal expansion.", "An instability between the calculated wavevectors could be missed, as could a weak one to a uniform strain.", "The Debye temperature is that of a Debye spectrum with the same mean frequency, and can lie far from the usual one, which rests on the sound waves.", "The dispersion's lines are in the reciprocal axes of the conventional cell, and run from Γ up to the wave that doubles the primitive cell. A point with * is interpolated, which is least sure for the lowest branches, and can make a real mode imaginary. At ζ = 0 the longitudinal modes have their shift for that direction.", "The values leave out spin–orbit coupling.", "The remaining notes are on the crystal's structure and ground state.", "The gap in r²SCAN is typically 20 to 30% too narrow, by our tests."], "values": {"has_imaginary_modes": false, "highest_frequency_cm-1": 1202, "optical_frequencies_at_gamma_cm-1": [62, 62, 93, 93, 107, 135, 135, 161, 174, 216, 216, 241, 241, 308, 310, 391, 391, 424, 424, 518, 554, 602, 602, 606, 606, 978, 978, 1003, 1003, 1021, 1048, 1112, 1199], "highest_longitudinal_frequency_at_gamma_cm-1": 1200, "frequencies_at_zone_boundary_cm-1": {"A": [46, 46, 51, 51, 67, 67, 68, 117, 166, 166, 170, 179, 203, 203, 238, 238, 310, 356, 395, 395, 420, 420, 552, 553, 604, 604, 604, 604, 978, 978, 1003, 1003, 1033, 1048, 1198, 1202], "M": [48, 60, 68, 73, 89, 94, 123, 144, 159, 162, 177, 194, 234, 239, 243, 265, 291, 306, 392, 399, 410, 423, 525, 530, 605, 610, 619, 627, 983, 1005, 1006, 1022, 1026, 1121, 1133, 1180], "L": [50, 59, 81, 84, 94, 96, 117, 133, 160, 162, 177, 203, 221, 236, 253, 254, 293, 300, 394, 399, 414, 424, 524, 530, 606, 608, 619, 626, 983, 1005, 1011, 1018, 1027, 1121, 1125, 1179]}, "dispersion_cm-1": {"(ζ, 0, 0)": {"ζ = 0": [0, 0, 0, 62, 73, 93, 93, 107, 135, 137, 161, 174, 216, 241, 241, 299, 308, 310, 391, 404, 424, 424, 518, 554, 602, 606, 606, 613, 978, 1003, 1003, 1021, 1048, 1112, 1131, 1199], "ζ = 1/4*": [40, 49, 68, 69, 91, 98, 104, 124, 135, 157, 175, 190, 221, 234, 240, 276, 296, 311, 395, 403, 414, 422, 518, 544, 600, 610, 617, 620, 981, 998, 1009, 1023, 1035, 1115, 1138, 1187], "ζ = 1/2": [48, 60, 68, 73, 89, 94, 123, 144, 159, 162, 177, 194, 234, 239, 243, 265, 291, 306, 392, 399, 410, 423, 525, 530, 605, 610, 619, 627, 983, 1005, 1006, 1022, 1026, 1121, 1133, 1180]}, "(ζ, ζ, 0)": {"ζ = 0": [0, 0, 0, 62, 73, 93, 93, 107, 135, 137, 161, 174, 216, 241, 241, 299, 308, 310, 391, 404, 424, 424, 518, 554, 602, 606, 606, 613, 978, 1003, 1003, 1021, 1048, 1112, 1131, 1199], "ζ = 1/3*": [46, 65, 65, 86, 112, 112, 140, 140, 157, 172, 172, 188, 231, 240, 240, 259, 296, 296, 395, 402, 402, 425, 526, 526, 606, 613, 622, 622, 994, 994, 1004, 1031, 1031, 1127, 1127, 1169], "ζ = 1/2": [48, 60, 68, 73, 89, 94, 123, 144, 159, 162, 177, 194, 234, 239, 243, 265, 291, 306, 392, 399, 410, 423, 525, 530, 605, 610, 619, 627, 983, 1005, 1006, 1022, 1026, 1121, 1133, 1180]}, "(0, 0, ζ)": {"ζ = 0": [0, 0, 0, 62, 62, 93, 93, 135, 135, 147, 161, 180, 216, 216, 241, 241, 308, 356, 391, 391, 424, 424, 551, 554, 602, 602, 606, 606, 978, 978, 1003, 1003, 1033, 1048, 1199, 1200], "ζ = 1/4*": [29, 29, 43, 57, 57, 79, 79, 133, 151, 151, 167, 180, 211, 211, 239, 239, 309, 356, 393, 393, 422, 422, 551, 554, 602, 602, 605, 605, 978, 978, 1003, 1003, 1033, 1048, 1198, 1201], "ζ = 1/2": [46, 46, 51, 51, 67, 67, 68, 117, 166, 166, 170, 179, 203, 203, 238, 238, 310, 356, 395, 395, 420, 420, 552, 553, 604, 604, 604, 604, 978, 978, 1003, 1003, 1033, 1048, 1198, 1202]}}, "density_of_states": {"bin_width_cm-1": 100, "percent_of_modes": [15, 18, 15, 5, 8, 6, 11, 0, 0, 5, 10, 8, 0]}, "mean_frequency_cm-1": 460, "mean_frequency_by_element_cm-1": {"Ba": 77, "Hf": 162, "P": 654, "O": 496}, "debye_temperature_of_the_mean_frequency_K": 882, "widest_gap_cm-1": 344, "branch_groups": [{"branches": 18, "range_cm-1": [0, 356], "kinetic_energy_percent": {"O": 57, "Ba": 17, "Hf": 16}}, {"branches": 4, "range_cm-1": [391, 428], "kinetic_energy_percent": {"O": 98}}, {"branches": 2, "range_cm-1": [518, 554], "kinetic_energy_percent": {"O": 76, "P": 24}}, {"branches": 4, "range_cm-1": [597, 634], "kinetic_energy_percent": {"O": 63, "P": 35}}, {"branches": 8, "range_cm-1": [978, 1202], "kinetic_energy_percent": {"O": 71, "P": 29}}], "zero_point_energy_meV_per_atom": 85.5, "vibrational_free_energy_meV_per_atom": {"50 K": 85, "100 K": 83, "200 K": 72, "298 K": 54, "600 K": -32, "1000 K": -198}, "vibrational_entropy_J_per_K_mol_atoms": {"50 K": 2.3, "100 K": 6.5, "200 K": 14.1, "298 K": 20.2, "600 K": 33.8, "1000 K": 45.5}, "isochoric_heat_capacity_J_per_K_mol_atoms": {"50 K": 4.1, "100 K": 8.4, "200 K": 13.6, "298 K": 16.9, "600 K": 21.7, "1000 K": 23.6}, "isochoric_specific_heat_at_298_K_J_per_g_K": 0.4, "mean_on_site_force_constant_N_per_m": {"Ba": 61, "Hf": 424, "P": 1031, "O": 346}, "rms_displacement_along_one_axis_at_298_K_Å": {"Ba": 0.112, "Hf": 0.073, "P": 0.076, "O": 0.113}, "rms_displacement_along_one_axis_at_0_K_Å": {"Ba": 0.043, "Hf": 0.03, "P": 0.04, "O": 0.063}, "rms_displacement_by_axis_at_298_K_Å": {"Ba": {"c": 0.09, "perpendicular to c": 0.122}, "Hf": {"c": 0.078, "perpendicular to c": 0.069}, "P": {"c": 0.082, "perpendicular to c": 0.072}, "O": {"c": 0.12, "perpendicular to c": 0.109}}}, "structure": {"cell": {"a": 5.118, "c": 7.669}, "sites": [["Ba", "1a", 0, 0, 0], ["Hf", "1b", 0, 0, 0.5], ["P", "2d", "1/3", "2/3", 0.263], ["O", "2d", "1/3", "2/3", 0.0664], ["O", "6g", 0.0997, 0.3523, 0.3333]], "relaxed_in": "r²SCAN", "starting_structure": "a calculated one from the Alexandria database"}, "ground_state": {"method": "r²SCAN", "program": "dft", "energy_above_hull_meV_per_atom": 0, "magnetic_order": "none"}, "notes_on_the_results": {"notes": ["The zone's boundary is listed only where a wave doubles the cell. The softest mode there has 67% of its kinetic energy on Ba and 30% on O, and moves the atoms mostly perpendicular to c. Ba moves furthest."]}, "run_times": {"this_property": ["r²SCAN single point, 15 runs (12 atoms, 72 k-points): 5 to 52 s each on 4 vCPUs, summing to 6.5 min.", "r²SCAN single point, 45 runs (24 atoms, 36 k-points): 6 to 21 s each on 16 vCPUs, summing to 8.8 min.", "r²SCAN DFPT permittivity and Born charges with their ground state (12 atoms, 75 k-points, further k-points of its own for the field's response): 9 s on 16 vCPUs (Intel Xeon).", "phonopy, phonon spectrum and thermal properties from given force constants (12 atoms): 5 s on 4 vCPUs (AMD EPYC).", "phonopy, phonon density of states from given force constants (12 atoms): 3 s on 4 vCPUs (AMD EPYC).", "phonopy, phonon dispersion from given force constants (12 atoms): 2 s on 4 vCPUs (AMD EPYC).", "Together these used 2.8 vCPU-hours."]}}